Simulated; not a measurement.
{"formula": "CsErCdTe3", "space_group": "Cmcm", "property": "point defect", "of": {"defect": "Er vacancy"}, "method": {"name": "HSE06 supercell at one k-point, with the atoms held where r²SCAN+rVV10 left them after a search in PBEsol, and corrected for its size", "program": "VASP 6.6.1, with our DFT code for the band gap and the permittivities, and pydefect 0.10.1 for the correction", "known_error": "This sort of defect wasn't checked systematically, but donors' levels deeper than 0.1 eV were 0.3 eV from measured ones on average, and anion vacancies' 0.5 eV; it binds localised holes less deeply than our study in r²SCAN, by up to 2 eV in the widest gaps."}, "notes": ["Charges from +1 to −3 were calculated, in a supercell of 48 atoms whose images lie 10.7 Å apart. There, at one mean-value k-point, away from Γ, VASP relaxed 23 defect structures with PBEsol, and then, with r²SCAN+rVV10, the best at each charge that the defect held. A relaxation stops, often at its first step in the second functional, once it is predicted to gain under 4 meV more in the first or 8 meV in the second, and that gain is counted. One that runs out of steps may have up to 50 meV left. The size correction (after Kumagai and Oba) uses a static permittivity of 7.3 to 14.3 by axis.", "At a charge of −1 or above, the vacancy's holes can bond the anions around it in many ways. So further starting structures brought those anions together, or moved one towards the empty site. The most promising new structures, if any, were also relaxed in r²SCAN+rVV10, and count where it finds them clearly lower. A still lower one isn't ruled out.", "The remaining notes are on the crystal's structure and ground state.", "Er is calculated as trivalent, with its 4f electrons held in the core, so their moment and levels are left out. Its PAW file is pslibrary's, regenerated with an added f projector that was set by agreement with VASP.", "The gap in r²SCAN+rVV10 is typically 20 to 30% too narrow, by our tests.", "With spin–orbit coupling a gap in r²SCAN+rVV10 is usually too narrow, so it needn't be nearer the real one than the gap without.", "The ground state's values with spin–orbit coupling are our DFT code's without it, plus the changes that VASP finds in r²SCAN, since our DFT code can't add it with our PAW files that hold 4f electrons in the core."], "caution": "Some of these results are doubtful; see the notes after them.", "structure": {"cell": {"a": 4.465, "b": 16.732, "c": 11.707}, "sites": [["Cs", "4c", 0, 0.2511, 0.25], ["Er", "4a", 0, 0, 0], ["Cd", "4c", 0, 0.5416, 0.25], ["Te", "4c", 0, 0.9362, 0.25], ["Te", "8f", 0, 0.3762, 0.5435]], "relaxed_in": "r²SCAN+rVV10", "starting_structure": "a measured one from the Crystallography Open Database"}, "values": {"host_band_gap_eV": 2.2, "stable_charges": null, "transition_levels": [{"charges": "+1/-1", "above_valence_band_eV": null, "below_conduction_band_eV": null}, {"charges": "-1/-3", "above_valence_band_eV": 1.02, "below_conduction_band_eV": 1.17}]}, "ground_state": {"method": "r²SCAN+rVV10", "program": "our DFT code", "energy_above_hull_meV_per_atom": 0, "magnetic_order_without_4f_moments": "none"}, "notes_on_the_results": {"notes": ["VASP then ran HSE06 on five of the defect's structures and on the perfect cell, with the atoms held. Those are the states that were stable in r²SCAN or might become so, and the hybrid hasn't tested any other charge. The valence-band top is the perfect cell's highest level, moved by r²SCAN's step from its k-point to the true top, and the gap of 2.2 eV is HSE06's by our DFT code. These values leave out spin–orbit coupling, which narrows the ground state's gap by 0.26 eV. The 4f electrons of Er are held in the core, so any band edge, level or trapping that they would bring is left out.", "As the Fermi level rises through the gap, the defect's charge seems to go from +1 to −1, then −3. (+1/−1) isn't settled: at a charge of 0, its hole might trap itself in so polar a crystal, and no distortion that would trap it was calculated. Whatever that state's energy, the charges +1 and −1 cross 0.53 eV above the valence-band top and 1.66 eV below the conduction-band bottom, so the acceptor level is at least that deep. The charge of +1 may not be stable at all, since the state at a charge of 0 may lie lower. (−1/−3) lies 1.02 eV above the valence-band top and 1.17 eV below the conduction-band bottom. It takes more than one electron at once (negative U), and there the charge −2 lies 0.20 eV higher.", "Counting from the valence-band top, the study from r²SCAN+rVV10's energies, in the same gap, has (+1/−1) unsettled at 0.50 eV; (−1/−2) unsettled at 0.66 eV; (−2/−3) at 1.11 eV. That study's energy at a charge of −2 isn't plain r²SCAN's, whose self-interaction tends to spread a carrier. The trapped hole's energy is taken from its orbital, as calculated in the same structure without that carrier.", "At a charge of −3, its 6 nearest Te (at first 3.09 to 3.12 Å away) move about 0.2 Å outwards, and its 4 nearest Cd (at first 3.75 Å away) move about 0.2 Å inwards. At a charge of −1, its 6 nearest Te (at first 3.09 to 3.12 Å away) move by up to 0.3 Å outwards and 0.7 Å inwards, and its 4 nearest Cd (at first 3.75 Å away) move by up to 0.2 Å inwards, and two Te have formed a bond of 2.77 Å. At a charge of +1, one Te atom nearby moves 2.6 Å, into the empty site, and then has 4 Te at 3.02 to 3.12 Å and 2 Cd at 3.22 to 3.61 Å.", "With self-interaction taken out, the study in r²SCAN traps a hole 1.11 eV from the valence-band top, at a charge of −2. Methods can differ by half an eV or more on such a carrier, even on one structure.", "No charge more positive than +1 was calculated, though one was stable low in the gap for most such vacancies that we took further, so a level may be missing. At a charge of +1 it has in effect become Te on Er's site beside a vacancy of Te. No barrier to that change was calculated, so a plain vacancy may persist, with other levels. Only the nearest neighbours are listed, so longer bonds may be left out.", "The remaining notes are on the crystal's structure and ground state.", "The ground state's band edges weren't searched for again with spin–orbit coupling, so its gap with that may be too wide."]}, "run_times": {"this_property": ["Our DFT code, r²SCAN single point, 2 runs (12 atoms): 7 s (24 k-points) and 13 s (120 k-points) on 4 vCPUs (AMD EPYC).", "Our DFT code, r²SCAN single point with band energies (12 atoms, 24 k-points, bands at 48 k-points): 9 s on 16 vCPUs (AMD EPYC).", "Our DFT code, r²SCAN single point with band energies, 2 runs (12 atoms): 7 s (24 k-points, bands at 8 k-points) and 11 s (81 k-points, bands at 4 k-points) on 4 vCPUs (AMD EPYC).", "Our DFT code, HSE06 single point with band energies (12 atoms, 24 k-points, bands at 1 k-point): 2.1 min on 16 vCPUs (Intel Xeon).", "Our DFT code, r²SCAN DFPT Γ-point phonons, permittivity and Born charges with their ground state (12 atoms, 48 k-points, 256-point k-mesh for the field's response in a reduced basis): 13 min on 16 vCPUs (Intel Xeon).", "pydefect, finite-size charge corrections, 42 runs: 2 to 6 s each on 4 vCPUs (AMD EPYC), summing to 1.9 min.", "Its runs, timed or not, include those on the perfect crystal, and the semilocal search for the defect's structures."]}}